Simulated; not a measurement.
{"formula": "Ag4PoSe", "space_group": "Amm2", "property": "relaxed structure and formation energy", "method": {"name": "r²SCAN", "program": "our DFT code", "known_error": "On compounds other than oxides and halides in our tests, it missed measured formation enthalpies by 0.06 eV per atom and volumes by 1.6% on average."}, "notes": ["A learned potential took the relaxation's first steps, and DFT finished it. No distortion of lower symmetry was looked for, except any that an order of spins or orbitals brings, so the crystal may be unstable against one.", "The values with spin–orbit coupling rest on a further run, with no atom moved. All the others leave it out. In our tests on six compounds, our DFT code and VASP differed by 0.01 eV per atom on average in the coupling's effect on the formation energy.", "The hull is built from a list of measured and predicted phases of these elements, in the same method. Most of those were relaxed by a learned potential and then loosely by DFT, which in a few left the potential's cell as it was.", "In our tests the cohesive energies of 22 transition metals missed by 0.4 eV per atom on average, and a compound carries its elements' errors in proportion.", "Without spin–orbit coupling, which lowers free atoms of Tl, Pb, Bi and Po, the cohesive energy is too high.", "The density takes Po's mass number as 209.", "Our list of phases has no other structure of this formula, so none was compared.", "Nearly all the compounds of Po from which the hull is built are copies of like elements' compounds, so a missing competing phase is likelier than usual.", "Polonium has no stable isotope, so this crystal is radioactive.", "r²SCAN puts Cu's and Ag's filled d levels too high, so such a compound's gap is typically 0.6 to 1.1 eV too narrow, and can close."], "caution": "Some of these results are doubtful; see the notes after them.", "values": {"formation_energy_eV_per_atom": -0.029, "energy_above_hull_meV_per_atom": 43, "cohesive_energy_eV_per_atom": 2.72, "band_gap_eV": 0.0, "states_at_fermi_level_per_eV_per_atom": 0.013, "unenhanced_sommerfeld_coefficient_mJ_per_K2_per_mol_of_atoms": 0.03, "density_g_per_cm3": 8.5, "volume_Å3_per_atom": 23.42, "magnetic_order": "none", "formation_energy_with_spin_orbit_eV_per_atom": 0.002, "band_gap_with_spin_orbit_eV": 0.0, "states_at_fermi_level_with_spin_orbit_per_eV_per_atom": 0.03, "dimensions_of_bonding": 3, "is_polar": true, "nearest_neighbours_Å": {"Ag–Se": 2.79, "Ag–Po": 2.96}, "neighbours": {"Ag": "2 Se at 2.79 and 2.85 Å, 4 Ag (1 at 2.84, 2 at 3.01 and 1 at 3.02 Å) and 2 Po at 2.96 and 3.05 Å", "Po": "8 Ag (4 at 2.96 and 4 at 3.05 Å) [distorted cube]", "Se": "8 Ag (4 at 2.79 and 4 at 2.85 Å) [distorted SeAg₈ cube]"}, "lowest_mixture_of_other_formulas": [{"formula": "Ag2Se", "space_group": "P2_12_12_1", "share_of_atoms": 0.5, "formation_energy_eV_per_atom": -0.132, "structure_is_from": "the Materials Project"}, {"formula": "Ag", "share_of_atoms": 0.333}, {"formula": "Po", "space_group": "P3_221", "share_of_atoms": 0.167, "formation_energy_eV_per_atom": -0.033, "lies_below_the_elements_reference": true, "structure_is_by_analogy": true}], "energy_above_that_mixture_meV_per_atom": 43}, "structure": {"cell": {"a": 6.705, "b": 7.195, "c": 5.825}, "sites": [["Ag", "8f", 0.2748, 0.1977, 0], ["Po", "2a", 0, 0, 0.3132], ["Se", "2b", 0.5, 0, 0.6806]], "relaxed_in": "r²SCAN", "before_relaxation": {"source": "a guess, made by putting other elements into another crystal's structure, with its cell estimated from like compounds, by learned potentials and a fit to DFT's volumes", "space_group": "Amm2", "cell": {"a": 6.817, "b": 7.104, "c": 5.887}, "sites": [["Ag", "8f", 0.2737, 0.2049, 0], ["Po", "2a", 0, 0, 0.305], ["Se", "2b", 0.5, 0, 0.6925]]}}, "notes_on_the_results": {"notes": ["The states at the Fermi level are averaged over about 0.1 eV. The mesh of k-points doesn't resolve so few, so they and the Sommerfeld coefficient are only rough.", "The formation energy is relative to fcc Ag, simple cubic Po and trigonal Se.", "The relaxed crystal is itself among the listed phases, one built by analogy with a form of Ag₄TeSe.", "No moments survive from a start with parallel spins.", "Any gap is under 0.05 eV, as the valence and conduction bands touch or nearly do. They are at most 0.02 eV apart.", "With spin–orbit coupling any gap is at most 0.02 eV."]}, "run_times": {"relaxation_and_ground_state": ["The learned potential PET-MAD, first guess at the structure, which DFT may not use (6 atoms): 10 s on 4 vCPUs (AMD EPYC).", "Our DFT code, r²SCAN single point, 5 runs (6 atoms): from 9 s (96 k-points, light settings) to 52 s (384 k-points) on 4 vCPUs (Intel Xeon), summing to 2.6 min.", "Our DFT code, r²SCAN relaxation (6 atoms, 144 k-points, 8 steps): 2.5 min on 4 vCPUs (Intel Xeon).", "Our DFT code, r²SCAN single point with band energies, 5 runs (6 atoms, 192 k-points): from 22 s (bands at 4 k-points) to 32 s (bands at 14 k-points) on 4 vCPUs, summing to 2.5 min.", "Our DFT code, r²SCAN single point with band energies (6 atoms, 192 k-points, bands at 884 k-points): 30 s on 16 vCPUs (AMD EPYC).", "Our DFT code, r²SCAN single point with density of states (6 atoms, 180 k-points, 1,440-point k-mesh for the density of states): 68 s on 4 vCPUs (Intel Xeon).", "Our DFT code, r²SCAN+SOC single point with density of states (6 atoms, 180 k-points, 1,440-point k-mesh for the density of states): 2.5 min on 16 vCPUs (Intel Xeon).", "Our DFT code, r²SCAN+SOC single point with band energies (6 atoms, 180 k-points, bands at 14 k-points): 65 s on 16 vCPUs (Intel Xeon).", "Together these used 1.7 vCPU-hours."]}}